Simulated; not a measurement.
{"formula": "NbSe2Br2", "space_group": "C2/m", "property": "orbital make-up of the electronic states", "method": {"name": "r²SCAN+rVV10, with Löwdin's projections of the states", "program": "our DFT code", "known_error": "In our tests on 61 crystals, our DFT code and VASP agreed within 0.05 eV on a centre and 1 point on a share nine times in ten, but another choice of orbitals often changes a share by 10 to 60% of itself, and typically moves a centre by 0.1 eV, or by 0.3 for an early metal's d and 0.7 for a metal's p."}, "notes": ["Our DFT code projects the states on free atoms' orbitals, made orthogonal by Löwdin's method, and our own script averages over energy, so counts and shares are approximate.", "A shell's centre is the mean energy of the middle 80% of its filled states, over all its element's atoms, and its marks are the means around their 10% and 90% points. Its count includes its share of the bonds, so a formally empty shell has one too.", "Energies are from the valence-band top, and states are counted down to −17 eV. A shell may have gaps between its marks, so its centre is a mean and needn't be a level. Weight in a distant band can pull a mark far out, and the centre too.", "The shares of the highest filled and the lowest empty state are means over any states that are degenerate with them. Those within 0.3 eV can differ, since a flatter band nearby can outweigh that state.", "The rest of the states lies in shells that aren't named, such as most elements' outer s, or in no orbital, as between the atoms. Most metals' empty p shells aren't projected on, so their neighbours' counts and shares take in part of that weight.", "These states are calculated without spin–orbit coupling, which would split Br 4p and Se 4p."], "caution": "The crystal's structure or ground state is in some doubt; see the notes after the results.", "values": {"filled_shells": {"Nb 4d": {"electrons_per_atom": 4.0, "centre_eV": null, "lower_mark_eV": null, "upper_mark_eV": -0.3}, "Se 4p": {"electrons_per_atom": 4.1, "centre_eV": -3.68, "lower_mark_eV": null, "upper_mark_eV": -1.3}, "Br 4p": {"electrons_per_atom": 5.3, "centre_eV": -3.08, "lower_mark_eV": -5.0, "upper_mark_eV": -1.5}}, "shares_within_0.3_eV_of_the_valence_band_top_percent": {"Nb 4d": 67, "Br 4p": 18, "Se 4p": 13, "the rest": 2}, "shares_within_0.3_eV_of_the_conduction_band_bottom_percent": {"Se 4p": 71, "Nb 4d": 18, "Br 4p": 3, "the rest": 8}, "shares_of_the_highest_filled_state_percent": {"Nb 4d": 66, "Br 4p": 19, "Se 4p": 13, "the rest": 2}, "shares_of_the_lowest_empty_state_percent": {"Se 4p": 76, "Nb 4d": 15, "Br 4p": 1, "the rest": 8}}, "structure": {"cell": {"a": 6.666, "b": 11.697, "c": 7.106, "beta": 111.7}, "sites": [["Nb", "4g", 0, 0.1256, 0], ["Se", "4i", 0.1447, 0, 0.3309], ["Se", "4i", 0.3488, 0, 0.1341], ["Br", "8j", 0.2216, 0.2083, 0.7681]], "relaxed_in": "r²SCAN+rVV10", "starting_structure": "a measured one from the Crystallography Open Database"}, "ground_state": {"method": "r²SCAN+rVV10", "program": "our DFT code", "energy_above_hull_meV_per_atom": 0, "magnetic_order": "none"}, "notes_on_the_results": {"notes": ["Part of Nb 4d lies far down, among the s bands, which pull its lower mark down to −8.9 eV, and can pull its centre too, which comes out at −2.93 eV, so neither is given as a value.", "Part of Se 4p lies far down, among the s bands, which pull its lower mark down to −6.5 eV, so that isn't given as a value.", "The remaining notes are on the crystal's structure and ground state.", "At its size, the gap in r²SCAN+rVV10 is typically 20 to 40% too narrow, by our tests, and can be under half the real one."]}, "run_times": {"this_property": ["Our DFT code, r²SCAN+rVV10 single point with density of states (10 atoms, 100 k-points, 900-point k-mesh for the density of states): 26 s on 16 vCPUs (AMD EPYC)."]}}